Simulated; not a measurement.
{"formula": "Ca2ZnZrS5", "space_group": "Cmc2_1", "property": "orbital make-up of the electronic states", "method": {"name": "r²SCAN, with Löwdin's projections of the states", "program": "our DFT code", "known_error": "In our tests on 61 crystals, our DFT code and VASP agreed within 0.05 eV on a centre and 1 point on a share nine times in ten, but another choice of orbitals often changes a share by 10 to 60% of itself, and typically moves a centre by 0.1 eV, or by 0.3 for an early metal's d and 0.7 for a metal's p."}, "notes": ["Our DFT code projects the states on free atoms' orbitals, made orthogonal by Löwdin's method, and our own script averages over energy, so counts and shares are approximate.", "A shell's centre is the mean energy of the middle 80% of its filled states, over all its element's atoms, and its marks are the means around their 10% and 90% points. Its count includes its share of the bonds, so a formally empty shell has one too.", "In our tests against measurement (in arXiv:1505.05245 and arXiv:2007.11150), r²SCAN put the d states of Zn and Cd 1.6 to 3.2 eV too high.", "Energies are from the valence-band top, and states are counted down to −17 eV. A shell may have gaps between its marks, so its centre is a mean and needn't be a level. Weight in a distant band can pull a mark far out, and the centre too.", "The shares of the highest filled and the lowest empty state are means over any states that are degenerate with them. Those within 0.3 eV can differ, since a flatter band nearby can outweigh that state.", "The rest of the states lies in shells that aren't named, such as most elements' outer s, or in no orbital, as between the atoms. Most metals' empty p shells aren't projected on, so their neighbours' counts and shares take in part of that weight.", "The empty d shell of Ca is projected on for the shares, and not for the counts.", "The d shell of Ca is wide enough to take in part of the neighbours' states, so its weight in the filled states can be too high.", "The remaining notes are on the crystal's structure and ground state.", "The gap in r²SCAN is typically 20 to 30% too narrow, by our tests."], "structure": {"cell": {"a": 3.806, "b": 16.546, "c": 12.283}, "sites": [["Ca", "4a", 0, 0.095, 0], ["Ca", "4a", 0, 0.1248, 0.3507], ["Zn", "4a", 0, 0.4417, 0.2229], ["Zr", "4a", 0, 0.2161, 0.639], ["S", "4a", 0, 0.0597, 0.615], ["S", "4a", 0, 0.2769, 0.9939], ["S", "4a", 0, 0.2973, 0.2792], ["S", "4a", 0, 0.3661, 0.6639], ["S", "4a", 0, 0.4998, 0.3887]], "relaxed_in": "r²SCAN", "starting_structure": "a calculated one from the Alexandria database"}, "values": {"filled_shells": {"Zn 3d": {"electrons_per_atom": 10.0, "centre_eV": -6.25, "lower_mark_eV": -6.5, "upper_mark_eV": -5.5}, "Zr 4d": {"electrons_per_atom": 2.6, "centre_eV": null, "lower_mark_eV": null, "upper_mark_eV": -1.6}, "S 3p": {"electrons_per_atom": 5.1, "centre_eV": -2.27, "lower_mark_eV": -4.1, "upper_mark_eV": -0.8}}, "shares_within_0.3_eV_of_the_valence_band_top_percent": {"S 3p": 93, "Zn 3d": 2, "Ca 3d": 1, "Zr 4d": 1, "the rest": 2}, "shares_within_0.3_eV_of_the_conduction_band_bottom_percent": {"Zr 4d": 70, "S 3p": 14, "Ca 3d": 7, "the rest": 10}, "shares_of_the_highest_filled_state_percent": {"S 3p": 95, "Zn 3d": 2, "Ca 3d": 1, "the rest": 2}, "shares_of_the_lowest_empty_state_percent": {"Zr 4d": 67, "S 3p": 11, "Ca 3d": 10, "the rest": 11}}, "ground_state": {"method": "r²SCAN", "program": "our DFT code", "energy_above_hull_meV_per_atom": 60, "magnetic_order": "none"}, "notes_on_the_results": {"notes": ["Part of Zr 4d lies far down, among the s bands, which pull its lower mark down to −10.4 eV, and can pull its centre too, which comes out at −3.57 eV, so neither is given as a value."]}, "run_times": {"this_property": ["Our DFT code, r²SCAN single point with density of states, 2 runs (18 atoms, 147 k-points, 1,125-point k-mesh for the density of states): 83 s to 2.2 min each on 16 vCPUs (AMD EPYC).", "Of these, the runs added for the analysis of the shells (methods run: r²SCAN) used 22 vCPU-minutes.", "Of these, the runs added for the analysis of the band edges (methods run: r²SCAN) used 36 vCPU-minutes.", "A calculation may also rest on runs that weren't added for it."]}}